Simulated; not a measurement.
{"formula": "Sc4Ti3O12", "space_group": "P1", "property": "orbital make-up of the electronic states", "method": {"name": "r²SCAN, with Löwdin's projections of the states", "program": "our DFT code", "known_error": "In our tests on 61 crystals, our DFT code and VASP agreed within 0.05 eV on a centre and 1 point on a share nine times in ten, but another choice of orbitals often changes a share by 10 to 60% of itself, and typically moves a centre by 0.1 eV, or by 0.3 for an early metal's d and 0.7 for a metal's p."}, "notes": ["Our DFT code projects the states on free atoms' orbitals, made orthogonal by Löwdin's method, and our own script averages over energy, so counts and shares are approximate.", "A shell's centre is the mean energy of the middle 80% of its filled states, over all its element's atoms, and its marks are the means around their 10% and 90% points. Its count includes its share of the bonds, so a formally empty shell has one too.", "What a shell has below the lowest energy that is counted, as in the 2s bands of N, O and F, is left out, so its count can be short.", "Energies are from the valence-band top, and states are counted down to −12 eV. A shell may have gaps between its marks, so its centre is a mean and needn't be a level. Weight in a distant band can pull a mark far out, and the centre too.", "The shares of the highest filled and the lowest empty state are means over any states that are degenerate with them. Those within 0.3 eV can differ, since a flatter band nearby can outweigh that state.", "The rest of the states lies in shells that aren't named, such as most elements' outer s, or in no orbital, as between the atoms. Most metals' empty p shells aren't projected on, so their neighbours' counts and shares take in part of that weight.", "The d shell of Sc is wide enough to take in part of the neighbours' states, so its weight in the filled states can be too high.", "The remaining notes are on the crystal's structure and ground state.", "In a wide-gap oxide of Ti, V, Nb, Ta, Mo or W, the gap in r²SCAN is typically 0 to 15% below the measured edge of absorption, by our tests."], "structure": {"cell": {"a": 5.9, "b": 5.964, "c": 6.047, "alpha": 99.46, "beta": 99.46, "gamma": 99.23}, "sites": [["Sc", "1a", 0, 0, 0], ["Sc", "1a", 0.0885, 0.5581, 0.2518], ["Sc", "1a", 0.5379, 0.2988, 0.193], ["Sc", "1a", 0.6964, 0.826, 0.4801], ["Ti", "1a", 0.237, 0.0824, 0.5354], ["Ti", "1a", 0.3799, 0.6953, 0.8724], ["Ti", "1a", 0.7577, 0.3969, 0.7302], ["O", "1a", 0.0671, 0.5955, 0.8984], ["O", "1a", 0.2057, 0.261, 0.2992], ["O", "1a", 0.3012, 0.7737, 0.5581], ["O", "1a", 0.3524, 0.9964, 0.9846], ["O", "1a", 0.4299, 0.3697, 0.7609], ["O", "1a", 0.4641, 0.6295, 0.1807], ["O", "1a", 0.5731, 0.126, 0.4758], ["O", "1a", 0.7016, 0.7491, 0.8108], ["O", "1a", 0.8083, 0.2817, 0.022], ["O", "1a", 0.8169, 0.5037, 0.4577], ["O", "1a", 0.9669, 0.8691, 0.286], ["O", "1a", 0.987, 0.1101, 0.6848]], "relaxed_in": "r²SCAN", "starting_structure": "a calculated one from the Alexandria database"}, "values": {"filled_shells": {"Sc 3d": {"electrons_per_atom": 1.2, "centre_eV": -2.65, "lower_mark_eV": -4.1, "upper_mark_eV": -0.8}, "Ti 3d": {"electrons_per_atom": 1.9, "centre_eV": -3.06, "lower_mark_eV": -4.2, "upper_mark_eV": -1.1}, "O 2p": {"electrons_per_atom": 4.9, "centre_eV": -2.2, "lower_mark_eV": -4.0, "upper_mark_eV": -0.5}}, "shares_within_0.3_eV_of_the_valence_band_top_percent": {"O 2p": 94, "Sc 3d": 3, "Ti 3d": 2, "the rest": 2}, "shares_within_0.3_eV_of_the_conduction_band_bottom_percent": {"Ti 3d": 82, "O 2p": 9, "Sc 3d": 7, "the rest": 2}, "shares_of_the_highest_filled_state_percent": {"O 2p": 96, "Ti 3d": 1, "Sc 3d": 1, "the rest": 2}, "shares_of_the_lowest_empty_state_percent": {"Ti 3d": 81, "Sc 3d": 9, "O 2p": 7, "the rest": 2}}, "ground_state": {"method": "r²SCAN", "program": "our DFT code", "energy_above_hull_meV_per_atom": 16, "magnetic_order": "none"}, "run_times": {"this_property": ["Our DFT code, r²SCAN single point with density of states (19 atoms, 5×5×5 k-mesh, 10×10×10 k-mesh for the density of states): 1.8 min on 16 vCPUs (AMD EPYC)."]}}